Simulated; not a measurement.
{"formula": "Sc2Cu3", "space_group": "Cmce", "property": "orbital make-up of the electronic states", "method": {"name": "r²SCAN, with Löwdin's projections of the states", "program": "our DFT code", "known_error": "In our tests on 61 crystals, our DFT code and VASP agreed within 0.05 eV on a centre and 1 point on a share nine times in ten, but another choice of orbitals often changes a share by 10 to 60% of itself, and typically moves a centre by 0.1 eV, or by 0.3 for an early metal's d and 0.7 for a metal's p."}, "notes": ["Our DFT code projects the states on free atoms' orbitals, made orthogonal by Löwdin's method, and our own script averages over energy, so counts and shares are approximate.", "A shell's centre is the mean energy of the middle 80% of its filled states, over all its element's atoms, and its marks are the means around their 10% and 90% points. Its count includes its share of the bonds, so a formally empty shell has one too.", "Energies are from the Fermi level, and states are counted down to −12 eV, or −17 for Sc 3d. A shell may have gaps between its marks, so its centre is a mean and needn't be a level. Weight in a distant band can pull a mark far out, and the centre too.", "Densities of states are of both spins, and are converged to about 5%, except beside narrow peaks and in dips. Those at the Fermi level are averaged over about 0.1 eV, so beside a steep edge they take in its tail.", "The rest of the states lies in shells that aren't named, such as most elements' outer s, or in no orbital, as between the atoms. Most metals' empty p shells aren't projected on, so their neighbours' counts and shares take in part of that weight.", "The d shell of Sc is wide enough to take in part of the neighbours' states, so its weight in the filled states and at the Fermi level can be too high."], "structure": {"cell": {"a": 4.979, "b": 8.741, "c": 7.487}, "sites": [["Sc", "8f", 0, 0.1584, 0.4034], ["Cu", "4a", 0, 0, 0], ["Cu", "8e", 0.25, 0.3998, 0.25]], "relaxed_in": "r²SCAN", "starting_structure": "a calculated one from the Alexandria database"}, "values": {"filled_shells": {"Sc 3d": {"electrons_per_atom": 1.9, "centre_eV": -1.85, "lower_mark_eV": -4.5, "upper_mark_eV": -0.2}, "Cu 3d": {"electrons_per_atom": 9.7, "centre_eV": -3.43, "lower_mark_eV": -4.3, "upper_mark_eV": -2.4}}, "states_at_the_fermi_level_per_eV_per_atom": 0.9, "mean_states_per_eV_per_atom_in_ranges_from_the_fermi_level": {"−1.5 to 0 eV": 0.57, "−0.3 to 0 eV": 0.77, "0 to 0.3 eV": 0.78, "0 to 1.5 eV": 0.99}, "shares_at_the_fermi_level_percent": {"Sc 3d": 61, "Cu 3d": 8, "the rest": 31}, "states_at_the_fermi_level_per_eV_per_atom_of_its_element": {"Sc 3d": 1.38, "Cu 3d": 0.12}}, "ground_state": {"method": "r²SCAN", "program": "our DFT code", "energy_above_hull_meV_per_atom": 63, "magnetic_order": "none"}, "notes_on_the_results": {"notes": ["Within 1.5 eV of the Fermi level the density of states, per eV and atom and averaged over about 0.1 eV, is highest (1.51) at +0.85 eV. It stays above half of that from +0.43 to +1.43 eV. Within 1.5 eV of the Fermi level it is lowest (0.42) at −0.85 eV."]}, "run_times": {"this_property": ["Our DFT code, r²SCAN single point with density of states (10 atoms, 320 k-points, 2,025-point k-mesh for the density of states): 40 s on 16 vCPUs (Intel Xeon)."]}}